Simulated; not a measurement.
{"formula": "NdZnPO", "space_group": "R-3m", "property": "Raman spectrum", "method": {"name": "harmonic modes at Γ, from force constants, Born charges and Raman tensors by perturbation theory in r²SCAN, with Placzek's formula for a powder's areas at 532 nm and 300 K, off resonance", "program": "Our DFT code, with our own scripts for the modes, their symmetries and their areas", "known_error": "In our tests on 40 insulators, half of 110 measured Raman lines were met within 1.4%, and nine in ten within 7%; the line of largest area was the one that is measured strongest in 8 of 10 crystals (whose spectra we took from memory), and no efficiency was set against a measured one."}, "notes": ["Strongest means of largest area. Widths aren't calculated, and a narrow line may stand taller.", "Only a few kinds of bond are examined in naming a mode's motion, so it may also stretch others.", "Our tests of these vibrations against measurement had no crystal with a partly filled 4f shell in the core.", "The remaining notes are on the crystal's structure and ground state.", "Nd is calculated as trivalent, with its 4f electrons held in the core, so their moment and levels are left out. Its PAW file is pslibrary's, regenerated with an added f projector that was set by agreement with VASP.", "The gap in r²SCAN is typically 20 to 30% too narrow, by our tests."], "caution": "Some of these results are doubtful; see the notes after them.", "values": {"lines_allowed_by_symmetry": 8, "strongest_line_cm-1": 77, "strongest_line_percent_of_area": 25, "strongest_line_efficiency_1e-9_per_cm_per_sr": 540, "total_efficiency_1e-9_per_cm_per_sr": 2100, "lines": [{"frequency_cm-1": 77, "symmetry": "Eg", "area_percent_of_strongest": 100, "kinetic_energy_and_motion": "Zn 49%, Nd 30%, P 20%"}, {"frequency_cm-1": 111, "symmetry": "Eg", "area_percent_of_strongest": 92, "kinetic_energy_and_motion": "Nd 68%, Zn 25%"}, {"frequency_cm-1": 132, "symmetry": "A1g", "area_percent_of_strongest": 11, "kinetic_energy_and_motion": "Zn 98%"}, {"frequency_cm-1": 182, "symmetry": "A1g", "area_percent_of_strongest": 52, "kinetic_energy_and_motion": "Nd 91%"}, {"frequency_cm-1": 284, "symmetry": "Eg", "area_percent_of_strongest": 42, "kinetic_energy_and_motion": "P 74%, Zn 25%; stretches Zn–P"}, {"frequency_cm-1": 319, "symmetry": "A1g", "area_percent_of_strongest": 5, "kinetic_energy_and_motion": "P 94%; stretches Zn–P"}, {"frequency_cm-1": 397, "symmetry": "Eg", "area_percent_of_strongest": 28, "kinetic_energy_and_motion": "O 97%; stretches Nd–O"}, {"frequency_cm-1": 426, "symmetry": "A1g", "area_percent_of_strongest": 68, "kinetic_energy_and_motion": "O 99%; stretches Nd–O"}], "optical_modes_by_where_symmetry_allows_them": {"Raman": "4A1g + 4Eg", "infrared": "3A2u + 3Eu"}, "mean_electronic_permittivity": 7.84}, "structure": {"cell": {"a": 3.979, "c": 31.129}, "sites": [["Nd", "6c", 0, 0, 0.1186], ["Zn", "6c", 0, 0, 0.3039], ["P", "6c", 0, 0, 0.3853], ["O", "6c", 0, 0, 0.1949]], "relaxed_in": "r²SCAN", "starting_structure": "a calculated one from the Materials Project"}, "ground_state": {"method": "r²SCAN", "program": "our DFT code", "energy_above_hull_meV_per_atom": 0, "magnetic_order_without_4f_moments": "none"}, "notes_on_the_results": {"notes": ["The line at 111 cm⁻¹ is 92% as strong as the strongest, so a small error could make them change places.", "With a least direct gap of only 1.57 eV in r²SCAN, the Raman strengths are rough, and in our test a gap of 1.2 eV gave ZnO the wrong strongest line. They grow fast as a gap narrows, so any error in the gap shows in them, and a laser of 2.33 eV that is near the real gap, or above it, gives other strengths, by resonance.", "A separate calculation of its harmonic spectrum, by frozen waves, found no imaginary mode at its own wavevectors.", "The remaining notes are on the crystal's structure and ground state.", "Learned potentials relaxed some other structures of this formula and put them higher, and DFT didn't calculate them, so one may still be lower."]}, "run_times": {"this_property": ["Our DFT code, r²SCAN DFPT Γ-point phonons, permittivity and Born charges with their ground state (8 atoms, 98 k-points, 768-point k-mesh for the field's response in a reduced basis, 2,592-point k-mesh for the sum of the electric susceptibility): 18 min on 4 vCPUs (Intel Xeon Platinum 8488C).", "Our DFT code, r²SCAN DFPT Raman tensors and χ⁽²⁾ with their ground state (8 atoms, 6×6×6 k-mesh, 12×12×12 non-uniform k-mesh for the field's response in a reduced basis): 49 min on 16 vCPUs (Intel Xeon).", "Together these used 14 vCPU-hours."]}}